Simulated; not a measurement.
{"material": "amorphous As₁₃Te₆₃Se₂₄", "nominal_atomic_percent": {"As": 13.0, "Se": 24.0, "Te": 63.0}, "how_its_cells_were_made": "A learned potential (a NEP) cooled 6 melts of about 100 atoms (starting temperature 1200 K) at 0.7 K/ps, under 0.3 GPa, and another, PET-MAD, annealed them. VASP, in r²SCAN+rVV10 without spin, then relaxed each glass's atoms and volume at 0 K. The melts were cooled under a load, which was chosen to bring six trial glasses near their measured densities. So fast a quench leaves more disorder than a real glass has, and the composition may really crystallise or unmix.", "cells": 6, "density": {"method": "The volume that VASP's r²SCAN+rVV10 gave after the learned potential's quench.", "known_error": "It was about 4% under the measured density in 32 chalcogenide glasses and films.", "g_per_cm3": 5.34}, "thermal_conductivity": {"method": "Calculated by the harmonic theory of Allen and Feldman, in r²SCAN+rVV10 without spin, by our plane-wave PAW DFT code. That relaxed each cell's atoms again at its volume, to 0.003 eV/Å, and found its force constants by perturbation theory, at 300 eV and Γ. They were interpolated to 4×4×4 wavevectors, with the long-ranged forces of the Born charges. Those forces are left out in cells 1, 2, 3 and 4, and the levels there are smeared by 0.05 eV. A mode's diffusivity sums its couplings to the others by the heat flux, and we gave that sum's delta function a Gaussian's standard deviation of 0.26 to 0.29 meV, which is four spacings of the lower half of the modes. The modes have Bose–Einstein statistics, and the structure is frozen at every temperature. Anharmonicity, the long free paths of sound waves, any electrons' heat and a film's interfaces are left out.", "known_error": "It usually reads low, and it failed its check on changes. For about 35 chalcogenide glasses and films at room temperature, it gave a median of about 0.75 of the measured value, and 0.6 to 1.15 for eight in ten. Most bulk selenides read about 0.7, as did Ge₂Sb₂Te₅, the best-measured film, while one laboratory's films and two Te-rich glasses mostly read high. It followed the changes among bulk Ge–Ga–Se glasses, but among like tellurides it did worse than assuming none. Other temperatures are unchecked, and many such glasses soften or crystallise below 600 K.", "numerical_tests": "In tests on about ten chalcogenide cells, another k-point moved the value at 300 K by up to 4%, and the recommended 500 eV by about 1% at most. Leaving out the Born charges' forces lowered it by 2 to 6%. VASP's force constants, with our own sum, gave 7% more in one cell. Twice the atoms moved GeSe₂'s by −1 ± 3%.", "cautions": ["Some of these results are doubtful; see the notes after them."], "at_300_k_w_per_m_k": 0.136, "its_standard_error_over_the_cells": 0.003, "by_cell_at_300_k_w_per_m_k": {"1": 0.131, "2": 0.135, "3": 0.13, "4": 0.134, "5": 0.143, "6": 0.146}, "thermal_diffusivity_at_300_k_mm2_per_s": 0.115, "by_temperature_w_per_m_k": {"100 K": 0.129, "150 K": 0.133, "200 K": 0.135, "250 K": 0.136, "300 K": 0.136, "400 K": 0.137, "500 K": 0.137, "600 K": 0.137}, "notes_on_the_results": {"cautions": ["In cells 4 and 6, some interpolated modes away from Γ are imaginary, and are left out.", "Cell 1: Its response to a field was very uneven, or off by over 10% by the program's estimate, so it was run again without the field."]}}, "minimum_thermal_conductivity": {"method": "Cahill and Pohl's formula, for comparison, with the speeds of sound from Voigt's averages of VASP's r²SCAN+rVV10 elastic constants. For those a learned potential proposed how the ions follow a strain.", "known_error": "It reads high. For about 35 chalcogenides, the value at 300 K was a median 1.3 times the measured one, and 1.1 to 2.1 for eight in ten. Such cells' Young's moduli average about 14% under the measured ones, so the speeds are probably a little low.", "longitudinal_and_transverse_speeds_km_per_s": [2.14, 1.16], "at_300_k_w_per_m_k": 0.23, "at_high_temperature_w_per_m_k": 0.24}, "thermodynamics": {"method": "Our harmonic sums over the same r²SCAN+rVV10 modes of our DFT code, at constant volume.", "known_error": "They weren't checked against measurements. They leave out anharmonicity, expansion, the glass transition and the configurational entropy.", "heat_capacity_j_per_g_k": {"100 K": 0.185, "150 K": 0.206, "200 K": 0.215, "250 K": 0.22, "300 K": 0.222, "400 K": 0.225, "500 K": 0.226, "600 K": 0.227}, "vibrational_entropy_at_300_k_j_per_k_and_mole_of_atoms": 48.9, "zero_point_energy_mev_per_atom": 19.1}, "vibrations": {"method": "Our sums over the same harmonic r²SCAN+rVV10 modes and Allen–Feldman diffusivities of our DFT code, with the cells pooled. A participation ratio is 1 where all atoms share a mode's energy equally.", "known_error": "They weren't checked against measurements. In four cells of various glasses, VASP's wavenumbers agreed within about 5 cm⁻¹ (root mean square). So small a cell describes the lowest band poorly, and overstates a localised mode's participation ratio.", "columns": ["per cent of the modes", "their mean diffusivity in mm²/s", "per cent of the conductivity at 300 K", "their mean participation ratio at Γ", "per cent of the infrared intensity at Γ, by the Born charges of cells 5 and 6"], "by_wavenumber_per_cm": {"0 to 20": [4.3, 0.409, 15.8, 0.44, 1.7], "20 to 40": [13.2, 0.251, 29.6, 0.49, 4.7], "40 to 60": [15.2, 0.175, 23.7, 0.48, 8.3], "60 to 80": [14.7, 0.118, 15.4, 0.43, 11.4], "80 to 100": [11.0, 0.079, 7.7, 0.33, 13.4], "100 to 120": [6.8, 0.041, 2.5, 0.19, 9.8], "120 to 140": [5.6, 0.032, 1.5, 0.14, 9.4], "140 to 160": [6.7, 0.028, 1.6, 0.14, 10.7], "160 to 180": [6.9, 0.018, 1.1, 0.1, 9.3], "180 to 200": [5.0, 0.011, 0.5, 0.07, 5.7], "200 to 220": [4.5, 0.011, 0.4, 0.07, 6.6], "220 to 240": [2.3, 0.005, 0.1, 0.05, 4.8], "240 to 260": [2.9, 0.003, 0.1, 0.05, 3.6], "260 to 280": [0.8, 0.003, 0.0, 0.04, 0.5]}}, "run_times": ["r²SCAN+rVV10 relaxation, perturbation theory with a field and Allen–Feldman sums in our DFT code, 3 runs (98 to 105 atoms): 1,294 to 3,736 s each on 16 vCPUs (AMD EPYC).", "r²SCAN+rVV10 relaxation, perturbation theory and Allen–Feldman sums in our DFT code, 4 runs (98 to 105 atoms): 1,070 to 3,480 s each on 16 vCPUs (AMD EPYC)."]}